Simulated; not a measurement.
{"formula": "Ag2Cr2SbS6", "space_group": "C2/m", "property": "effective masses", "method": {"name": "r²SCAN without spin–orbit coupling or phonons, as the bare bands' conductivity masses, averaged over each edge's carriers at 300 K", "program": "The DFT code and BoltzTraP2 26.3.1", "known_error": "We have no test on magnets or on bands as narrow as its electrons', whose masses depend strongly on the functional, and whose real carriers often hop as small polarons."}, "notes": ["A carrier's mass is the harmonic mean over directions.", "The distance to the next band is the least at one k-point, among the states within 0.1 eV of the edge.", "The moments are held in their order, which a real crystal may have lost at 300 K. Another order, even of nearly the same energy, can halve or double a heavy mass.", "Values are capped at 50 mₑ. A heavier mass is only rough, and the interpolation's noise can make it far too light.", "The remaining notes are on the crystal's structure and ground state.", "r²SCAN can choose the wrong magnetic order, or give one to a crystal that really has none."], "caution": "Some of these results are doubtful; see the notes after them.", "structure": {"cell": {"a": 6.295, "b": 10.868, "c": 7.588, "beta": 105.7}, "sites": [["Ag", "4g", 0, 0.1767, 0], ["Cr", "4h", 0, 0.3398, 0.5], ["Sb", "2c", 0, 0, 0.5], ["S", "4i", 0.4135, 0, 0.6821], ["S", "8j", 0.1228, 0.1801, 0.3216]], "relaxed_in": "r²SCAN", "starting_structure": "a calculated one from the Alexandria database"}, "values": {"electron_mass_mₑ": 5.1, "electron_masses_by_direction_mₑ": {"along a": 3.9, "along b": 4.0, "normal to the ab plane": 12}, "electron_density_of_states_mass_mₑ": 4.9, "effective_density_of_conduction_states_at_300_K_per_cm3": 2.7e+20, "distance_to_the_next_conduction_band_of_its_spin_eV": 0.44, "hole_mass_mₑ": 1.8, "hole_masses_by_direction_mₑ": {"along b": 1.1, "along a": 1.4, "normal to the ab plane": "over 50"}, "hole_density_of_states_mass_mₑ": 4.3, "effective_density_of_valence_states_at_300_K_per_cm3": 2.3e+20, "distance_to_the_next_valence_band_of_its_spin_eV": 0.94}, "ground_state": {"method": "r²SCAN", "program": "dft", "energy_above_hull_meV_per_atom": 49, "magnetic_order": "antiferromagnetic"}, "notes_on_the_results": {"notes": ["Holes: 1.08 mₑ along b, 1.42 along a and 63 normal to the ab plane, with a harmonic mean of 1.82. Their density-of-states mass, with all bands and valleys, is 4.35 mₑ. At the edge's own wavevector, the next band of its spin lies 1.13 eV lower. Among the states within 0.1 eV of the edge, that vertical distance falls to about 0.94 eV.", "The real crystal may be a metal, without these band edges.", "The magnetic cell is twice as large as the crystal's primitive cell. That folds the bands, so the next band can be the same one, brought from another wavevector.", "The remaining notes are on the crystal's structure and ground state.", "Without a U, the gap in r²SCAN of a compound with moments on an open d shell can be several times too narrow."]}, "run_times": {"this_property": ["r²SCAN single point with band energies, 6 runs (22 atoms, 96 k-points, spin-polarised): from 26 s (bands at 2 k-points) to 2.4 min (bands at 320 k-points) on 16 vCPUs (AMD EPYC), summing to 8.6 min.", "BoltzTraP2, band interpolation and Boltzmann transport (22 atoms, 6 bands, 522 irreducible k-points): 5 s on 4 vCPUs (Intel Xeon).", "Together these used 2.3 vCPU-hours."]}}